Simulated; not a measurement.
{"formula": "Cu2Au8Al3", "space_group": "Cmmm", "property": "Mössbauer parameters", "of": {"nucleus": "197Au"}, "method": {"name": "r²SCAN", "program": "dft", "known_error": "Those of linear gold(I) were 11 to 38% too small, and those of square-planar gold(III) up to 1.9 mm/s off, most of all where the measured one is near zero."}, "notes": ["Spin–orbit coupling is left out, which can move the gradients at and beside Au. In our tests it moved some heavy elements' by next to nothing, and Bi's in Bi₂Se₃ by over half.", "Where the asymmetry is near 1, the signs and Vzz's axis say little.", "The line was fitted to shifts from −1.47 to +2.45 mm/s, so one outside that range may be further off."], "caution": "Some of these results are doubtful; see the notes after them.", "values": {"sites": {"Au1": {"isomer_shift_mm_per_s": null, "quadrupole_splitting_mm_per_s": 1.63, "Vzz_1e21_V_per_m2": 15.2, "asymmetry": 0.27, "Vzz_axis": "along a"}, "Au2": {"isomer_shift_mm_per_s": null, "quadrupole_splitting_mm_per_s": 1.38, "Vzz_1e21_V_per_m2": 11.5, "asymmetry": 0.95, "Vzz_axis": "along a"}, "Au3": {"isomer_shift_mm_per_s": null, "quadrupole_splitting_mm_per_s": -0.86, "Vzz_1e21_V_per_m2": -7.35, "asymmetry": 0.8, "Vzz_axis": "towards a neighbouring Al"}}}, "structure": {"cell": {"a": 7.878, "b": 12.757, "c": 4.429}, "sites": [["Cu", "4i", 0, 0.2298, 0], ["Au", "4j", 0, 0.1165, 0.5], ["Au", "4j", 0, 0.3416, 0.5], ["Au", "8p", 0.222, 0.3833, 0], ["Al", "2a", 0, 0, 0], ["Al", "4h", 0.2927, 0, 0.5]], "relaxed_in": "r²SCAN", "starting_structure": "a calculated one from the Alexandria database"}, "ground_state": {"method": "r²SCAN", "program": "dft", "energy_above_hull_meV_per_atom": 69, "magnetic_order": "none"}, "notes_on_the_results": {"notes": ["The parameters are for atoms at rest. Velocities are for the γ ray of 77.3 keV. The splitting has the sign of eQVzz, for the ground level's tabulated quadrupole moment Q of +547 mb (Stone, IAEA, INDC(NDS)-0833, 2021). A site's number counts its element's sites in the structure's order.", "At Au1 the isomer shift comes out as +3.07 mm/s.", "At Au2 the isomer shift comes out as +2.92 mm/s.", "At Au2, a coarser mesh of k-points changes the quadrupole splitting by 0.07 mm/s.", "At Au3 the isomer shift comes out as +2.61 mm/s.", "At Au3, a coarser mesh of k-points changes the quadrupole splitting by 0.06 mm/s.", "By Löwdin's projections in the DFT code, Au1's d orbitals hold 9.66 electrons, and dxy + dx²−y² − (dxz + dyz)/2 − dz² is −0.01, with z along the axis of Vzz; Au2's d orbitals hold 9.68 electrons, and dxy + dx²−y² − (dxz + dyz)/2 − dz² is −0.02, with z along the axis of Vzz; Au3's d orbitals hold 9.69 electrons, and dxy + dx²−y² − (dxz + dyz)/2 − dz² is +0.02, with z along the axis of Vzz. These counts move charge from anions to cations, so they compare only between sites with like neighbours, and to about 0.03 electron. A positive imbalance makes Vzz more positive, but uneven p orbitals, which aren't counted, often outweigh it.", "The isomer shift is against a source in Pt, from the density at the nucleus by a straight line that is fitted to the measured shifts of 12 sites. It misses those by nearly a fifth of their range, so the shift isn't given as a value."]}, "run_times": {"this_property": ["r²SCAN single point with electric field gradients (13 atoms, 840 k-points): 54 s on 4 vCPUs (Intel Xeon).", "r²SCAN single point with electric field gradients on a coarser k-mesh as a check (13 atoms, 384 k-points): 34 s on 4 vCPUs (Intel Xeon).", "r²SCAN single point (13 atoms, 384 k-points): 31 s on 16 vCPUs (Intel Xeon).", "Together these used 14 vCPU-minutes."]}}